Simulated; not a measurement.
{"formula": "Ca2Pd3ZnSi4", "space_group": "P-4m2", "property": "optical response and colour of a metal", "method": {"name": "r²SCAN", "program": "dft", "known_error": "In our tests on 21 metals, its reflectance near 633 nm missed the measured one by 4 percentage points in the median, but by 19 to 28 in copper, TiN and AuAl₂, and in an earlier test by 38 in VN."}, "notes": ["The spectrum is that of independent particles, without local fields or spin–orbit coupling. The free electrons' damping isn't calculated, but taken as 0.1 eV. The transitions between bands are smeared by 0.1 eV, and their lifetimes, which would smooth peaks and dips, are left out.", "A reflectance is a flat surface's at normal incidence, and the colour is that of its mirror reflection in daylight. They and ε are means over polarisations. The film is free-standing and has that mean ε, and the sunlight is AM1.5G. The sphere is far smaller than the wavelength, and a value for a range is a mean over photon energy.", "The lowest plasmon is taken as the first energy at which ε₁ rises through zero with an ε₂ under 2, or under 5 if that zero is sharp. The strongest peak of energy loss can lie far higher. Over 8 eV ε₁ often grazes zero, so the plasmon can be many eV wide, and another zero could have counted. Its energy hasn't been tested against measurement."], "values": {"unscreened_plasma_energy_of_free_electrons_eV": 5.42, "least_unscreened_plasma_energy_over_polarisations_eV": 4.37, "polarisation_of_plasmon_and_onset": "across c", "lowest_plasmon_eV": 15.4, "interband_onset_eV": null, "reflectance_percent": {"450 nm": 45, "550 nm": 59, "633 nm": 65, "650 nm": 67}, "permittivity_at_633_nm": {"ε1": -9.0, "ε2": 10}, "interband_ε2": {"0.5 eV": 64, "0.75 eV": 40, "1 eV": 25, "1.25 eV": 24, "1.5 eV": 17, "2 eV": 9.6, "3 eV": 6.2, "5 eV": 6.8}, "plasmonic_quality_−ε1/ε2_at_633_nm": 0.88, "colour_CIELAB": {"L*": 81, "a*": 0, "b*": 13, "C*": 13}, "sunlight_absorbed_by_an_opaque_piece_percent": 34, "daylight_through_a_10_nm_film_percent": 41, "width_of_hyperbolic_range_eV": 0.0, "absorption_of_a_small_sphere_in_water_um2_per_um3": {"400 to 700 nm": 31, "700 to 1350 nm": 4.8}, "mean_interband_ε2_from_800_to_2500_nm": 32}, "structure": {"cell": {"a": 4.141, "c": 10.178}, "sites": [["Ca", "2g", 0, 0.5, 0.25], ["Pd", "1a", 0, 0, 0], ["Pd", "2g", 0, 0.5, 0.6253], ["Zn", "1b", 0.5, 0.5, 0], ["Si", "1c", 0.5, 0.5, 0.5], ["Si", "1d", 0, 0, 0.5], ["Si", "2g", 0, 0.5, 0.8633]], "relaxed_in": "r²SCAN", "starting_structure": "a calculated one from the Alexandria database"}, "ground_state": {"method": "r²SCAN", "program": "dft", "energy_above_hull_meV_per_atom": 53, "magnetic_order": "none"}, "notes_on_the_results": {"notes": ["The free electrons' plasma energy is 5.42 eV (5.9 across c and 4.4 along c). The plasmon is given for light polarised across c, where the crystal conducts best. That polarisation's ε₁ first rises through zero at 2.90 eV, but with an ε₂ of 7.3 that is too damped to count as a plasmon. The lowest zero that is sharp, or has little loss, is the plasmon at 15.40 eV. By axis, the lowest plasmons are: none under 8 eV (a zero at 2.90 eV is too damped) across c and 3.08 eV along c.", "Up to 8 eV, the mean ε₂ of the transitions between bands has a local peak of 7.7 at 4.5 eV. For light polarised across c, the ε₂ of the transitions between bands is already over 1 at 0.3 eV, the lowest energy that is looked at, so no onset is given. A clear window, in which it stays under 1 just above the plasmon, is looked for only where the plasmon lies under 5 eV.", "At 633 nm, depending on the polarisation, it reflects 63% across c and 69% along c, a contrast of 6 points.", "Between 0.5 and 5 eV, a small sphere of it in water absorbs with its most prominent peak at 2.85 eV, where its cross-section for each volume is 49 μm² per μm³ and ε is −2.9 + 4.0i for the polarisation that absorbs most. By 5 eV that cross-section has risen further, to 64. The sphere's plasmon needs ε₁ near −3.5 and a small ε₂.", "From 4.68 eV to 5.64 eV, ε₁ is negative for one polarisation and positive for another, and that is the widest of several such stretches. But to count as hyperbolic it has to be larger in size than ε₂ in both, and no such range is 0.05 eV wide. Within that stretch it comes nearest at 5.24 eV, where ε is 0.37 + 6.2i across c and −1.4 + 7.1i along c."]}, "run_times": {"this_property": ["r²SCAN single point with independent-particle optics (10 atoms, 384 k-points, 192-point k-mesh for the optics, 131 bands, k·p interpolation between the k-points): 74 s on 4 vCPUs (AMD EPYC)."]}}